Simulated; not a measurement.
{"formula": "C9H8O2S", "space_group": "P2_1", "property": "spin–orbit splittings at the band edges", "method": {"name": "r²SCAN with spin–orbit coupling", "program": "dft", "known_error": "In our tests on 11 semiconductors with no atom heavier than tellurium, r²SCAN's split-off energies were typically 5% under the measured ones (in Carrier and Wei, arXiv:cond-mat/0403409), while its gaps are usually too narrow, and its spin splittings have had only one test against measurement (Sakano et al., arXiv:1205.3005)."}, "notes": ["The bands, and so the gap, were made self-consistent with spin–orbit coupling, with no atom moved.", "Coordinates of k are in the reciprocal axes of the conventional cell.", "The remaining notes are on the crystal's structure and ground state.", "In a crystal of molecules, the gap in r²SCAN+rVV10 was typically 35 to 45% narrower than by G₀W₀ in our tests."], "values": {"r²SCAN_gap_without_the_coupling_eV": 3.55, "r²SCAN_gap_with_the_coupling_eV": 3.55, "valence_top_at": "zone-boundary point k = (0, 0, 0.5)", "conduction_bottom_at": "zone-boundary point k = (0.5, 0, −0.5)", "valence_spin_splitting_meV": 0, "valence_spin_splitting_coefficient_α_eV_Å": "under 0.05", "conduction_spin_splitting_meV": 0, "conduction_spin_splitting_coefficient_α_eV_Å": "under 0.05"}, "structure": {"cell": {"a": 5.947, "b": 9.203, "c": 7.728, "beta": 108.58}, "sites": [["C", "2a", 0.0356, 0, 0.4929], ["C", "2a", 0.0626, 0.7053, 0.1723], ["C", "2a", 0.1102, 0.1794, 0.2881], ["C", "2a", 0.1218, 0.6552, 0.8307], ["C", "2a", 0.1865, 0.0987, 0.4504], ["C", "2a", 0.1931, 0.4787, 0.6253], ["C", "2a", 0.2648, 0.283, 0.2508], ["C", "2a", 0.2714, 0.5558, 0.7881], ["C", "2a", 0.3977, 0.3716, 0.2215], ["H", "2a", 0.0778, 0.588, 0.1908], ["H", "2a", 0.0966, 0.9398, 0.62], ["H", "2a", 0.1214, 0.2374, 0.8922], ["H", "2a", 0.139, 0.7622, 0.3017], ["H", "2a", 0.3107, 0.4014, 0.5925], ["H", "2a", 0.3638, 0.1168, 0.5434], ["H", "2a", 0.4494, 0.54, 0.8808], ["H", "2a", 0.5075, 0.4513, 0.1879], ["O", "2a", 0.2045, 0.9093, 0.9926], ["O", "2a", 0.4765, 0.7051, 0.1268], ["S", "2a", 0.2369, 0.7559, 0.0362]], "relaxed_in": "r²SCAN+rVV10", "starting_structure": "a measured one from the Crystallography Open Database"}, "ground_state": {"method": "r²SCAN+rVV10", "program": "dft", "energy_above_hull_meV_per_atom": 309, "magnetic_order": "none"}, "notes_on_the_results": {"notes": ["Without the coupling, neither edge is a threefold level that lies clear of the other bands, so no split-off energy is given.", "Spins at the valence edge: the band's two branches lie within 1 meV of each other. Near the zone-boundary point k = (0, 0, 0.5) they have no splitting that is linear in k, or one with a coefficient under 0.05 eV Å.", "Spins at the conduction edge: the band's two branches lie within 1 meV of each other. Near the zone-boundary point k = (0.5, 0, −0.5) they have no splitting that is linear in k, or one with a coefficient under 0.05 eV Å.", "The remaining notes are on the crystal's structure and ground state.", "Its volume ends 8% smaller than in the measured structure from which it began. The calculation leaves out thermal and zero-point expansion."]}, "run_times": {"this_property": ["r²SCAN single point (40 atoms, 24 k-points): 20 s on 4 vCPUs (AMD EPYC).", "r²SCAN single point (40 atoms, 96 k-points): 18 s on 16 vCPUs (AMD EPYC).", "r²SCAN single point with band energies, 2 runs (40 atoms, 24 k-points): 10 s (bands at 20 k-points) and 20 s (bands at 77 k-points) on 16 vCPUs.", "r²SCAN+SOC single point with band energies (40 atoms, 24 k-points, with a search for the band edges over many further k-points): 1.7 min on 16 vCPUs (AMD EPYC).", "Together these used 41 vCPU-minutes."]}}